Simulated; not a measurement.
{"formula": "Rb2CO3", "space_group": "P2_1/c", "property": "relaxed structure and ground state", "method": {"name": "PBEsol", "program": "dft", "in_general": "The crystal is relaxed with density functional theory in a plane-wave PAW code, using PBEsol, a GGA functional, with spin. DFT starts from a learned potential's guess (PET-MAD or PET-OMat) where that lies near the starting structure, and from the starting structure too where the guess goes far. A few collinear magnetic orders are tried wherever a moment survives, and the relaxation keeps the starting symmetry unless such an order lowers it. All this is at 0 K, for perfectly ordered crystals, without zero-point energy, spin–orbit coupling, a Hubbard U or long-range dispersion forces."}, "structure": {"cell": {"a": 5.84, "b": 9.957, "c": 7.485, "beta": 97.1}, "sites": [["Rb", "4e", 0.2405, 0.2235, 0.4767], ["Rb", "4e", 0.2597, 0.582, 0.3196], ["C", "4e", 0.2488, 0.5835, 0.7366], ["O", "4e", 0.0758, 0.6372, 0.8025], ["O", "4e", 0.2395, 0.0411, 0.1846], ["O", "4e", 0.4318, 0.654, 0.7188]], "relaxed_in": "PBEsol", "starting_structure": "a measured one from the Crystallography Open Database", "before_relaxation": {"space_group": "P2_1/c", "cell": {"a": 5.875, "b": 10.129, "c": 7.307, "beta": 97.29}, "sites": [["Rb", "4e", 0.2386, 0.2344, 0.4765], ["Rb", "4e", 0.2568, 0.5824, 0.2965], ["C", "4e", 0.2623, 0.5824, 0.7557], ["O", "4e", 0.1015, 0.6343, 0.8344], ["O", "4e", 0.2449, 0.0373, 0.1994], ["O", "4e", 0.4406, 0.6501, 0.7333]]}}, "values": {"volume_Å3_per_atom": 18.0, "density_g_per_cm3": 3.55, "formation_energy_eV_per_atom": -1.805, "band_gap_eV": 3.49, "least_direct_gap_eV": 3.49, "magnetic_order": "none"}, "measured": ["Measured at an unlisted temperature: a = 5.875 Å, b = 10.129 Å, c = 7.307 Å and β = 97.29° (Chemistry - A European Journal 11, 1119, 2005; COD 1536449). The relaxed volume is 0.1% larger. In the measured cell, the relaxed fractional coordinates put every atom within 0.27 Å of its measured place."], "notes_on_the_results": {"notes": ["Relaxed Rb₂CO₃: space group P2_1/c, 24 atoms in the primitive cell, 18.00 Å³ per atom, 3.55 g/cm³", "Neighbours: Rb1 has 6 O at 2.76 to 2.96 Å [RbO₆ octahedron, angles 79 to 113°]. Rb2 has 8 O at 2.94 to 3.12 Å and 1 C at 3.13 Å [3 more C at 3.38 to 3.39 Å]. C has 3 O (1 at 1.29 and 2 at 1.30 Å) and 1 Rb at 3.13 Å. O1 has 1 C at 1.29 Å and 4 Rb at 2.76 to 3.00 Å. O2 has 1 C at 1.30 Å and 5 Rb at 2.81 to 3.01 Å. O3 has 1 C at 1.30 Å and 5 Rb at 2.83 to 3.12 Å. The shortest Rb–Rb distance is 3.67 Å.", "DFT ends in this structure both from the starting structure and from a learned potential's guess.", "Formation energy: −1.805 eV per atom, from bcc Rb (space group Im-3m), graphite (space group P6_3/mmc) and O₂ molecules.", "Magnetism: no moments survive from a start with parallel spins.", "Band gap (PBEsol): 3.49 eV, direct, at Γ."]}, "run_times": {"this_calculation": ["PBEsol single point, 3 runs (24 atoms): from 11 s (24 k-points, spin-polarised) to 20 s (90 k-points) on 4 vCPUs, summing to 42 s.", "PBEsol relaxation (24 atoms, 24 k-points, 6 steps): 18 s on 16 vCPUs (Intel Xeon).", "PBEsol relaxation (24 atoms, 20 k-points, 5 steps): 9 s on 4 vCPUs (AMD EPYC).", "PBEsol single point with band energies (24 atoms, 24 k-points, bands at 80 k-points): 19 s on 16 vCPUs (Intel Xeon).", "PBEsol single point with band energies (24 atoms, 24 k-points, bands at 21 k-points): 14 s on 4 vCPUs (Intel Xeon).", "Together these used 14 vCPU-minutes."]}}